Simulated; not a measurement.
{"material": "amorphous SiO₂/largely crystalline HfO₂ with an oxide layer of 75% Mg and 25% Li", "family": "dipole layers between amorphous silica and largely crystalline hafnia", "design": {"dopant": "Mg", "codopant": "Li", "share": 25}, "added_cations_1e14_per_cm2": {"Li": 1.81, "Mg": 5.44}, "method": "Learned potentials made this structure. NEP89 quenched the two films, and PET-MAD relaxed them, and then, with every mass set to 25 u, melted the middle of the stack at 5000 K, held it at 3200 K for 4.5 ps, cooled it to 1400 K in 9 ps and then to 100 K, and relaxed it. r²SCAN at 500 eV (PAW, Γ point, dipole correction) then relaxed it for up to 12 steps, towards 0.12 eV/Å. Atoms tagged 0 stayed where the potentials put them, and those tagged 2 moved as one body. The undoped stacks' and crystalline oxides' values were calculated beforehand in the DFT code, with the same PAW files. A threshold shift is the vacuum step of a blank, which is the same stack with a layer of HfO₂, less this stack's.", "check_against_measurements": "This method missed its check: for six elements, differences between mean shifts were 0.32 V off, where 0.25 was allowed and predicting no change gives 0.44. That supports a large change's direction, and not its size. The other quantities are unchecked. No measured shift was compared for Li.", "limits": "There is no silicon channel, gate metal or fixed charge, and the layer was put at the interface by hand. The potentials have no explicit long-range electrostatics. PET-MAD's energies favour large dipoles more than r²SCAN's do, so it probably exaggerates differences between layers. The slab's free faces can set its gap. The melt's height is fixed by an assumed volume for each oxide, which the added thickness mostly repeats.", "note": "This is one small glass. Its step scatters from glass to glass by 0.6 to 1.2 V, depending on the layer, so only the mean of many is a prediction. A state's shares are as the DFT code divides it among the atoms, and another division would give other shares.", "zero_of_the_shifts": "The blank only adds HfO₂ to HfO₂, which should shift nothing, yet its vacuum step lies 0.26 ± 0.05 V from that of the stack with no layer, for an unknown cause. So the zero of these shifts is unsure by about that much, and those from the blank were mostly more negative than the measured ones.", "threshold_shift_of_all_cells_V": {"mean": -0.521, "standard_error": 0.086, "cells": 126, "mean_from_the_stack_with_no_layer": -0.262}, "r2SCAN": {"vacuum_step_hafnia_less_silica_eV": -1.399, "slab_gap_eV": 4.176, "highest_filled_state_shares": {"O": 0.95, "Si": 0.03, "Hf": 0.0, "Li": 0.01, "Mg": 0.02}, "lowest_empty_state_shares": {"O": 0.39, "Si": 0.0, "Hf": 0.61, "Li": 0.0, "Mg": 0.0}, "threshold_shift_V": 0.123, "largest_force_left_eV_per_angstrom": 0.08, "dopants": {"Li": {"effective_coordination_number": 3.2, "oxygen_bond_angstrom": 2.027, "share_of_its_oxygens_on_Si": 0.71, "share_of_its_oxygens_on_Hf": 0.43}, "Mg": {"effective_coordination_number": 4.38, "oxygen_bond_angstrom": 2.027, "share_of_its_oxygens_on_Si": 0.5, "share_of_its_oxygens_on_Hf": 0.59}}, "Si_O_Si_bridges": 42, "oxygens_on_one_Si": 12, "O_O_bonds": 0}, "structure_from_the_learned_potentials": {"cell_angstrom": [10.5, 10.5, 28.0], "elements": "O O O O O O Si O Si Si Si O O O O O Si Si Si O O O O O O Si Si Si O O O Si O O O O Si O O O O Si O O O O Si Si O O Si Si O O Si O O O O O Si Si Si Si O O O Si O O O Si O O Hf O O Hf Hf Hf O O O Hf O O O O Hf O O O Hf O O Hf O O O O Hf O Hf O O Hf O O O O O O Hf Hf Hf O Hf Hf O O O Hf Hf O Hf O O O Hf O Hf O O O O O O O O Hf Hf O O Hf O Li O Mg Mg Mg O O O Mg Mg O Li Mg O", "tags": "010001100100101110101101100111011110100001101111011100001100000110101010222211121121122122122121222111221222211122111111122211121211212121222211111111111111111", "positions_angstrom": [[2.609, 7.785, 8.306], [7.341, 5.255, 11.959], [5.663, 5.964, 8.522], [4.306, 8.141, 6.357], [8.296, 1.01, 6.194], [6.691, 7.841, 11.965], [0.275, 4.112, 11.994], [8.242, 5.737, 7.518], [5.286, 4.387, 8.456], [0.421, 7.087, 12.07], [10.488, 8.053, 6.471], [6.395, 3.799, 7.447], [2.646, 3.403, 14.37], [2.153, 3.563, 5.737], [5.188, 3.784, 9.938], [1.26, 9.765, 9.464], [2.624, 2.456, 13.014], [8.825, 5.439, 6.031], [1.274, 8.183, 9.165], [3.838, 4.085, 7.794], [4.367, 1.322, 9.876], [5.158, 9.946, 13.01], [0.274, 1.742, 6.027], [9.43, 4.001, 12.858], [7.27, 0.587, 15.449], [6.728, 1.001, 6.524], [0.624, 3.317, 6.272], [1.6, 3.628, 15.604], [7.764, 6.967, 9.813], [9.435, 10.39, 10.662], [6.477, 1.127, 8.152], [5.578, 0.365, 9.301], [0.934, 7.775, 13.442], [6.595, 10.345, 10.41], [7.348, 3.684, 14.268], [6.797, 8.0, 7.541], [1.025, 3.28, 9.374], [1.538, 8.068, 5.953], [9.853, 0.628, 8.222], [2.889, 5.972, 6.282], [6.051, 10.086, 6.1], [3.911, 10.465, 13.975], [0.754, 1.776, 9.862], [4.785, 4.361, 5.377], [3.826, 2.906, 12.026], [2.579, 3.427, 9.819], [3.972, 2.806, 10.403], [0.055, 0.35, 9.642], [9.567, 6.902, 5.733], [1.074, 7.456, 10.616], [6.526, 9.033, 13.07], [7.762, 6.72, 11.452], [9.976, 4.324, 5.702], [4.895, 9.647, 8.422], [7.15, 6.618, 8.335], [6.222, 2.207, 5.54], [0.028, 7.506, 18.809], [3.313, 9.122, 14.645], [7.487, 4.775, 5.268], [0.604, 3.731, 7.826], [3.409, 4.463, 6.26], [5.507, 8.925, 7.103], [6.265, 3.812, 5.826], [7.765, 3.814, 12.706], [4.293, 0.987, 15.164], [0.049, 7.833, 8.123], [0.117, 4.208, 10.379], [2.859, 7.511, 6.722], [9.295, 7.066, 11.927], [9.984, 9.557, 6.122], [1.178, 2.836, 12.397], [9.77, 0.587, 6.615], [8.85, 3.638, 20.718], [1.857, 8.889, 20.725], [7.1, 10.303, 21.203], [3.6, 1.243, 22.732], [2.33, 4.346, 16.89], [3.838, 0.67, 17.18], [1.852, 3.41, 18.702], [5.352, 2.39, 22.306], [5.394, 7.257, 16.951], [7.113, 7.508, 18.831], [3.605, 8.934, 22.683], [0.008, 0.766, 17.158], [0.459, 4.778, 15.292], [1.853, 6.167, 20.915], [7.103, 6.494, 22.727], [1.916, 10.213, 17.004], [7.101, 5.053, 21.202], [1.852, 3.639, 20.72], [5.465, 2.033, 17.13], [5.355, 3.636, 20.719], [3.601, 10.302, 21.206], [10.269, 10.129, 15.269], [8.851, 8.887, 20.721], [8.356, 9.529, 15.183], [0.103, 6.494, 22.729], [5.35, 0.916, 20.917], [7.102, 1.244, 22.728], [0.141, 10.061, 18.957], [10.337, 6.284, 17.213], [8.851, 7.563, 16.724], [8.851, 2.391, 22.303], [3.603, 3.685, 22.677], [3.428, 7.457, 18.513], [1.854, 7.638, 22.307], [1.852, 0.917, 20.917], [0.101, 1.245, 22.73], [3.604, 6.492, 22.728], [3.373, 2.157, 18.476], [1.334, 7.483, 16.562], [3.61, 4.724, 19.074], [0.102, 10.304, 21.206], [3.602, 5.053, 21.201], [8.753, 8.62, 18.655], [2.76, 0.841, 13.172], [5.433, 3.449, 18.617], [3.824, 5.909, 17.164], [7.118, 4.749, 19.097], [1.047, 2.224, 16.102], [3.587, 9.96, 19.009], [5.353, 7.639, 22.303], [1.852, 2.39, 22.305], [0.101, 8.935, 22.681], [5.331, 8.532, 18.609], [5.436, 9.935, 17.173], [5.431, 4.731, 17.114], [8.852, 0.914, 20.915], [1.796, 8.72, 18.505], [5.35, 8.888, 20.718], [7.09, 0.861, 17.488], [7.074, 10.034, 19.114], [5.353, 6.165, 20.913], [0.152, 4.842, 18.865], [7.099, 8.936, 22.678], [6.579, 8.33, 14.551], [7.102, 3.687, 22.679], [7.21, 2.29, 18.922], [0.099, 3.686, 22.676], [0.102, 5.054, 21.202], [8.852, 7.639, 22.306], [8.853, 6.166, 20.915], [8.84, 2.194, 16.894], [8.856, 3.498, 18.568], [0.998, 5.535, 12.435], [8.05, 9.254, 9.85], [7.898, 9.912, 13.119], [1.375, 8.982, 15.104], [4.759, 7.836, 15.178], [7.021, 6.032, 17.461], [7.448, 2.542, 11.837], [0.188, 2.254, 18.667], [3.496, 6.299, 15.229], [7.92, 0.741, 11.572], [8.918, 3.7, 15.412], [8.726, 4.886, 17.006], [6.079, 2.138, 14.967], [1.783, 6.155, 14.322], [8.741, 10.084, 17.241]]}, "structure_after_r2SCAN": {"cell_angstrom": [10.5, 10.5, 28.0], "elements": "O O O O O O Si O Si Si Si O O O O O Si Si Si O O O O O O Si Si Si O O O Si O O O O Si O O O O Si O O O O Si Si O O Si Si O O Si O O O O O Si Si Si Si O O O Si O O O Si O O Hf O O Hf Hf Hf O O O Hf O O O O Hf O O O Hf O O Hf O O O O Hf O Hf O O Hf O O O O O O Hf Hf Hf O Hf Hf O O O Hf Hf O Hf O O O Hf O Hf O O O O O O O O Hf Hf O O Hf O Li O Mg Mg Mg O O O Mg Mg O Li Mg O", "tags": "010001100100101110101101100111011110100001101111011100001100000110101010222211121121122122122121222111221222211122111111122211121211212121222211111111111111111", "positions_angstrom": [[2.609, 7.785, 8.306], [7.326, 5.265, 11.848], [5.663, 5.964, 8.522], [4.306, 8.141, 6.357], [8.296, 1.01, 6.194], [6.693, 7.853, 11.902], [0.302, 4.188, 11.987], [8.242, 5.737, 7.518], [5.286, 4.387, 8.456], [0.412, 7.152, 12.006], [10.488, 8.053, 6.471], [6.395, 3.799, 7.447], [2.745, 3.349, 14.324], [2.153, 3.563, 5.737], [5.2, 3.767, 9.926], [1.307, 9.799, 9.41], [2.649, 2.46, 12.95], [8.825, 5.439, 6.031], [1.28, 8.21, 9.137], [3.838, 4.085, 7.794], [4.391, 1.29, 9.874], [5.183, 9.995, 12.862], [0.274, 1.742, 6.027], [9.42, 4.048, 12.794], [7.304, 0.675, 15.273], [6.728, 1.001, 6.524], [0.624, 3.317, 6.272], [1.7, 3.65, 15.522], [7.796, 6.998, 9.777], [9.478, 10.309, 10.63], [6.477, 1.127, 8.152], [5.6, 0.345, 9.293], [0.935, 7.945, 13.288], [6.64, 10.311, 10.372], [7.309, 3.674, 14.109], [6.797, 8.0, 7.541], [1.022, 3.284, 9.374], [1.538, 8.068, 5.953], [9.853, 0.628, 8.222], [2.889, 5.972, 6.282], [6.051, 10.086, 6.1], [3.923, 10.487, 13.815], [0.674, 1.807, 9.905], [4.785, 4.361, 5.377], [3.869, 2.893, 11.987], [2.59, 3.356, 9.783], [3.992, 2.777, 10.371], [0.075, 0.346, 9.625], [9.567, 6.902, 5.733], [1.07, 7.46, 10.557], [6.561, 9.099, 12.944], [7.767, 6.737, 11.405], [9.976, 4.324, 5.702], [4.895, 9.647, 8.422], [7.15, 6.618, 8.335], [6.222, 2.207, 5.54], [0.117, 7.643, 18.504], [3.343, 9.146, 14.491], [7.487, 4.775, 5.268], [0.604, 3.731, 7.826], [3.409, 4.463, 6.26], [5.507, 8.925, 7.103], [6.265, 3.812, 5.826], [7.765, 3.825, 12.566], [4.304, 1.031, 14.983], [0.049, 7.833, 8.123], [0.18, 4.28, 10.369], [2.859, 7.511, 6.722], [9.284, 7.079, 11.902], [9.984, 9.557, 6.122], [1.203, 2.914, 12.394], [9.77, 0.587, 6.615], [8.888, 3.749, 20.519], [1.895, 9.0, 20.526], [7.139, 10.414, 21.004], [3.639, 1.354, 22.533], [2.353, 4.544, 16.731], [3.816, 0.813, 16.995], [1.866, 3.479, 18.485], [5.39, 2.501, 22.107], [5.451, 7.368, 16.796], [7.156, 7.611, 18.663], [3.644, 9.045, 22.484], [0.042, 0.864, 17.05], [0.423, 4.581, 15.146], [1.892, 6.278, 20.716], [7.141, 6.605, 22.529], [1.934, 10.186, 16.83], [7.14, 5.164, 21.003], [1.891, 3.75, 20.522], [5.469, 2.139, 16.918], [5.394, 3.747, 20.52], [3.64, 10.413, 21.008], [10.308, 10.319, 15.116], [8.89, 8.998, 20.523], [8.422, 9.626, 15.028], [0.142, 6.605, 22.531], [5.389, 1.027, 20.719], [7.141, 1.355, 22.529], [0.166, 10.186, 18.806], [10.327, 6.356, 16.968], [8.845, 7.688, 16.515], [8.89, 2.502, 22.104], [3.642, 3.796, 22.478], [3.412, 7.591, 18.25], [1.893, 7.749, 22.109], [1.891, 1.028, 20.718], [0.14, 1.356, 22.531], [3.642, 6.603, 22.529], [3.464, 2.284, 18.364], [1.213, 7.346, 15.994], [3.657, 4.849, 18.881], [0.141, 10.415, 21.007], [3.641, 5.164, 21.003], [8.784, 8.71, 18.457], [2.727, 0.832, 13.039], [5.451, 3.546, 18.42], [3.886, 5.998, 16.981], [7.159, 4.858, 18.908], [1.455, 2.264, 16.322], [3.612, 10.095, 18.844], [5.391, 7.75, 22.105], [1.891, 2.501, 22.107], [0.14, 9.046, 22.482], [5.377, 8.653, 18.414], [5.418, 10.069, 17.004], [5.482, 4.818, 16.919], [8.89, 1.025, 20.716], [1.862, 8.87, 18.423], [5.389, 8.999, 20.52], [7.085, 0.95, 17.28], [7.088, 10.125, 18.911], [5.391, 6.276, 20.714], [0.182, 4.944, 18.65], [7.138, 9.047, 22.479], [6.63, 8.429, 14.436], [7.141, 3.798, 22.481], [7.258, 2.395, 18.678], [0.138, 3.797, 22.478], [0.14, 5.165, 21.004], [8.891, 7.75, 22.108], [8.892, 6.277, 20.717], [8.985, 2.3, 16.672], [8.894, 3.605, 18.364], [0.983, 5.62, 12.448], [8.091, 9.197, 9.828], [7.942, 9.96, 12.975], [1.377, 9.111, 14.906], [4.819, 7.88, 14.991], [7.052, 6.133, 17.276], [7.524, 2.572, 11.652], [0.175, 2.35, 18.587], [3.597, 6.342, 15.048], [7.986, 0.766, 11.452], [8.944, 3.772, 15.184], [8.722, 4.986, 16.784], [6.068, 2.229, 14.782], [1.782, 6.371, 14.322], [8.77, 10.195, 17.084]]}, "run_times": ["melt and quench of 2 cells with the learned potential PET-MAD, 64 runs (159 atoms): 2,486 to 4,878 s each on 4 vCPUs (AMD EPYC, Intel Xeon).", "r²SCAN relaxation, 127 runs (159 atoms): 87 to 1,360 s each on 16 vCPUs (AMD EPYC, Intel Xeon).", "HSE06 single point, 4 runs (159 atoms): 569 to 758 s each on 16 vCPUs (Intel Xeon)."]}